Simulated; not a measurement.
{"formula": "GdFe(CN)6·4H2O", "space_group": "Cmcm", "property": "electric field gradients and quadrupole couplings", "method": {"name": "r²SCAN+rVV10", "program": "dft", "known_error": "In our tests on 74 crystals, none a known magnet or with a U, 83 quadrupole couplings lay typically 10% from the measured ones, but small ones can be far off, and in four salts with nearly degenerate d orbitals Fe's Mössbauer splittings were mostly 1.6 to 3 times too large."}, "notes": ["The gradients are for atoms at rest. Vzz is the tensor's principal value of largest size. A coupling is the size of eQVzz/h, for the isotope's tabulated quadrupole moment Q (Stone, IAEA, INDC(NDS)-0833, 2021). A site's number counts its element's sites in the structure's order.", "Spin–orbit coupling is left out, which can move the gradients at and beside Gd. In our tests it moved some heavy elements' by next to nothing, and Bi's in Bi₂Se₃ by over half.", "The gradient at Gd is less sure than the known error says: in our tests on three metals, Gd's was 0.4 to 1.6 times the measured one.", "The gradients are those of the magnetic state, whose order, uneven filling of the orbitals or slight distortion can give a site a gradient or an asymmetry that the structure's symmetry forbids. Where it makes a site's atoms differ, the largest is given. An NQR line leaves out the hyperfine field of that order, which would split it.", "Our tests had no ²H, and no ¹⁴N in a molecule. Where water or a CH₃, NH₃ or NH₄ group turns, a measured coupling is an average, and can be far smaller.", "The remaining notes are on the crystal's structure and ground state.", "Without a U, the gap in r²SCAN+rVV10 of a compound with moments on an open d shell can be several times too narrow.", "r²SCAN+rVV10 can choose the wrong magnetic order, or give one to a crystal that really has none."], "caution": "Some of these results are doubtful; see the notes after them.", "structure": {"cell": {"a": 7.389, "b": 12.643, "c": 13.378}, "sites": [["Gd", "4c", 0, 0.3209, 0.25], ["Fe", "4a", 0, 0, 0], ["C", "8f", 0, 0.1386, 0.0538], ["C", "16h", 0.1853, 0.0456, 0.5887], ["O", "8f", 0, 0.3471, 0.6028], ["O", "8g", 0.245, 0.7081, 0.25], ["N", "8f", 0, 0.2232, 0.088], ["N", "16h", 0.1995, 0.4253, 0.1409], ["H", "8f", 0, 0.3159, 0.5362], ["H", "8f", 0, 0.423, 0.5938], ["H", "16h", 0.1719, 0.3091, 0.6912]], "relaxed_in": "r²SCAN+rVV10", "starting_structure": "a measured one from the Crystallography Open Database"}, "values": {"sites": {"Gd": {"Vzz_1e21_V_per_m2": 7.76, "asymmetry": 0.84, "isotope": "155Gd", "quadrupole_coupling_size_MHz": 238, "highest_NQR_line_MHz": 132}, "Fe": {"Vzz_1e21_V_per_m2": 11.0, "asymmetry": 0.86}, "C1": {"Vzz_1e21_V_per_m2": -6.1, "asymmetry": 0.12}, "C2": {"Vzz_1e21_V_per_m2": -5.77, "asymmetry": 0.07}, "O1": {"Vzz_1e21_V_per_m2": -14.6, "asymmetry": 0.77, "isotope": "17O", "quadrupole_coupling_size_MHz": 9.05, "highest_NQR_line_MHz": 2.48}, "O2": {"Vzz_1e21_V_per_m2": -13.8, "asymmetry": 0.72, "isotope": "17O", "quadrupole_coupling_size_MHz": 8.54, "highest_NQR_line_MHz": 2.37}, "N1": {"Vzz_1e21_V_per_m2": -6.1, "asymmetry": 0.12, "Vzz_axis": "towards a neighbouring C", "isotope": "14N", "quadrupole_coupling_size_MHz": 3.02, "highest_NQR_line_MHz": 2.35}, "N2": {"Vzz_1e21_V_per_m2": -6.33, "asymmetry": 0.24, "Vzz_axis": "towards a neighbouring C", "isotope": "14N", "quadrupole_coupling_size_MHz": 3.13, "highest_NQR_line_MHz": 2.54}, "H1": {"Vzz_1e21_V_per_m2": 3.82, "asymmetry": 0.12, "isotope": "2H", "quadrupole_coupling_size_MHz": 0.264, "highest_NQR_line_MHz": 0.206}, "H2": {"Vzz_1e21_V_per_m2": 4.16, "asymmetry": 0.12, "isotope": "2H", "quadrupole_coupling_size_MHz": 0.288, "highest_NQR_line_MHz": 0.224}, "H3": {"Vzz_1e21_V_per_m2": 3.45, "asymmetry": 0.14, "isotope": "2H", "quadrupole_coupling_size_MHz": 0.238, "highest_NQR_line_MHz": 0.187}}}, "ground_state": {"method": "r²SCAN+rVV10", "program": "dft", "energy_above_hull_meV_per_atom": 260, "magnetic_order": "ferrimagnetic", "kind_of_order_is_decided_in_this_method": false}, "notes_on_the_results": {"notes": ["By Löwdin's projections, N1's p orbital along the axis of Vzz holds 1.44 electrons, and the two across it 1.21 each on average; N2's p orbital along the axis of Vzz holds 1.44 electrons, and the two across it 1.19 each on average. These counts move charge from anions to cations, so they compare only between sites with like neighbours, and to about 0.03 electron. In our tests such counts followed large changes of a gradient, but not always those of about 10%.", "Where the asymmetry is near 1, Vzz's sign and axis say little.", "The remaining notes are on the crystal's structure and ground state.", "The magnetic order is undecided, since the lowest states are too close to rank with confidence.", "The gap depends on the order: in r²SCAN+rVV10 and on the same k-points, another state, with opposed spins and no net moment, has a gap that is 0.11 eV wider."]}, "run_times": {"this_property": ["r²SCAN+rVV10 single point with electric field gradients (52 atoms, 64 k-points, spin-polarised): 2.0 min on 16 vCPUs (AMD EPYC).", "r²SCAN+rVV10 single point (52 atoms, 64 k-points, spin-polarised): 2.3 min on 16 vCPUs (AMD EPYC).", "Together these used 70 vCPU-minutes."]}}